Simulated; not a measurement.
{"formula": "LaRhGeN", "space_group": "P4/nmm", "property": "Bader charges", "method": {"name": "r²SCAN, with Bader's analysis of the density", "program": "our DFT code", "known_error": "In our tests on over 100 crystals, our DFT code's and VASP's mean charges of an element differed by 0.01 e in the median, and by about 0.3 e at most, in perchlorates, where our DFT code's match a calculation with all the electrons."}, "notes": ["A Bader charge is not an oxidation state: in a salt it's usually smaller, and in an alloy it also counts how the atoms share the space.", "Our own script averages the atoms' charges, and gives any maximum of the density on a bond between two like atoms of a non-metal or metalloid to those atoms.", "Electrons between the atoms, as in an electride, count as an atom's unless the density has a maximum there."], "structure": {"origin_choice": 2, "cell": {"a": 4.028, "c": 8.535}, "sites": [["La", "2c", 0.25, 0.25, 0.3457], ["Rh", "2a", 0.75, 0.25, 0], ["Ge", "2c", 0.25, 0.25, 0.845], ["N", "2c", 0.25, 0.25, 0.622]], "relaxed_in": "r²SCAN", "starting_structure": "a calculated one from the Alexandria database"}, "values": {"mean_charges_e": {"La": 1.81, "Rh": -0.61, "Ge": 0.51, "N": -1.72}, "mean_basin_volumes_Å3": {"La": 20.8, "Rh": 18.5, "Ge": 13.6, "N": 16.4}}, "ground_state": {"method": "r²SCAN", "program": "our DFT code", "energy_above_hull_meV_per_atom": 0, "magnetic_order": "none"}, "run_times": {"this_property": ["Our DFT code, r²SCAN single point with Bader charges (8 atoms, 576 k-points): 21 s on 4 vCPUs (AMD EPYC)."]}}